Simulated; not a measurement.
{"title": "Selective deposition: a molecule's loss from a full layer of SiMe₂(nOct)(NMe₂) [(dimethylamino)dimethyl(octyl)silane] on bare Mo(110), by heat", "notation": "A star marks what is bound to the surface. Where an atom or a bond is called the face's, it may be the layer's.", "scope": "Only a few sorts of loss were searched, and “the by-product” is whatever leaves the layer. The molecule's going back as it came isn't among them. What a scission leaves on the metal wasn't followed further.", "series": [{"series": "Selective deposition: a molecule's loss from a layer of SiMe₂(nOct)(NMe₂) [(dimethylamino)dimethyl(octyl)silane] on each surface, by heat", "what_changes": "the surface"}, {"series": "Selective deposition: a molecule's loss from a layer of each inhibitor on bare Mo(110), by heat", "what_changes": "the inhibitor"}], "method": {"slab": "The slab was cut from the bulk crystal, with 4 atomic layers. The lowest 2 are held at the bulk's places. Its pattern was then repeated in a wider cell. It carries a layer of SiC₁₂H₂₈N from SiMe₂(nOct)(NMe₂), held by C–Mo and N–Mo bonds (SiMe₂(nOct)(NMe₂) → SiC₁₂H₂₈N* + ½ H₂), with 4 in the cell, or 2.6 per nm². Learned potentials proposed that packing, and it's full by our own criterion. For each sort of loss up to three molecules were tried, from the half that the potential finds better held (or the nearest pairs, for a disulfide), and the easiest is given. A weaker one may go sooner, and the last ones later. For this record DFT relaxed all but the 44 held atoms of the slab's 256 (Mo₈₈Si₄C₄₈H₁₁₂N₄), in a periodic cell of 12.96 by 13.34 Å at 117° (1.54 nm²) that is 32.5 Å high.", "dft": "Plane-wave PAW DFT, with a cutoff of 510 eV (around which the plane waves fade out), a 2×2 mesh of k-points shifted from Γ by 0.5 and 0.5 of a step, Gaussian smearing of 0.2 eV and a dipole correction. Structures were converged on r²SCAN+rVV10's own forces, to 0.03 eV/Å unless a doubt says otherwise, by our optimiser, in which a learned potential only chooses the next point. Each energy is then a single point with a search for lower electronic states, magnetic ones included. The values in optB88-vdW, rev-vdW-DF2 and RPBE are such single points on r²SCAN+rVV10's structures, and not those methods' own minima or saddles. RPBE has no dispersion term, so can put a state that dispersion binds, as it does a large adsorbed molecule, far too high.", "search_for_reactions": "The sorts of reaction were chosen by rule, from the molecule's groups and the face's sites. Each was searched with the potential PET-MAD (PET-MAD-S 1.6, learned from r²SCAN without spin), with D3(BJ) added, from many conformers at a few sites of each kind, by climbing from half-made bonds and by driving them. DFT followed the likeliest paths of the likeliest sorts, going by their tops and by how firmly their products are held. A product is its own path's, and a lower one may lie at another site. A saddle has a negative curvature in DFT, and was followed down on both sides. No barrier was searched for between the layer and a path's own start. A lower path, or another reaction altogether, may exist.", "warnings": "The optimiser's points go through the program's interface for dynamics, which can warn of a trajectory's energy whenever the search jumps to an unrelated structure. A real change of electronic state at a given structure shows against its single point, and is then listed as a doubt.", "states": "All of these are r²SCAN+rVV10's, unless a key names another method. An atom's number is its place in the cell, and a bonded neighbour is any atom within about 1.3 times the sum of the covalent radii, which at a saddle can be a mere contact. Energies count from the surface before the step, with any arriving gas far away. An imaginary wavenumber is from DFT's curvature along a direction that the optimiser's model gave, so its size is a lower limit. The dipole is the whole cell's, and is positive where its positive end is on top. Positions are those of the molecule and the atoms that hold it, with the vacuum along +z."}, "known_errors": ["This method's transition states missed our check against measurements: r²SCAN+rVV10 put 18 of 19, mostly of small molecules on silicon and metals, lower against the gas than experiments do, and was off by 0.38 eV on average (76% of their mean size, or 3.7 decades in a rate at 250 °C), and rev-vdW-DF2 by 0.30 eV (59%). A second check judged r²SCAN+rVV10's mean errors by pass marks that we fixed beforehand. Its measurements are mostly of small molecules, and its desorptions mostly of weakly bound ones, near 200 K. The 55 free-energy barriers to desorption from metals were 22% off, mostly too high, which passes, but is no better than guessing one value for all (rev-vdW-DF2 was 30% off, mostly too low, and misses). Without Au and Ag r²SCAN+rVV10's error is 32%, which would miss. The 31 on bare oxides and graphite were 18% off, which passes (rev-vdW-DF2 was 29% off, and misses). The 20 prefactors of desorption were 1.5 decades off, mostly too high, which only just passes, but is no better than guessing one value for all. The 16 free-energy barriers to a first reaction on metals were 26% off, mostly too low, which misses (rev-vdW-DF2 was 26% off, mostly too low, and misses). The 14 free-energy barriers to a layer's decomposition on metals were 51% off, mostly too high, which misses, and is no better than guessing one value for all (rev-vdW-DF2 was 50% off, and misses). The worst was four times too high, in a perfect layer that left its fragments no free site, and 3 more layers gave no value. The 10 chances that a precursor reacts at a collision were 4.2 decades off, too high in 8, which misses, and is no better than guessing one value for all (rev-vdW-DF2 was 4.0 decades off, too high in 8, and misses). About half of those references are our estimates from the dose that saturates a face, whereas the calculation is for its best site. The 12 chances that H₂ or CH₄ reacts at a collision with a metal were 1.6 decades off, too high in 12, which passes (rev-vdW-DF2 was 1.0 decades off, too high in 10, and passes). The 43 full layers' densities were 27% off, which misses. On metals the outcome was right for 42 of 43 molecules that react on heating, and 18 of 27 that leave whole, which misses. Another 5 of its slowest cases hadn't ended. No rate was checked for a precursor of Mo, Ru or Hf, on a native oxide, or for any precursor on a layer.", "Outside the rates, energies are electronic ones, extrapolated to no smearing, with no zero-point, thermal or entropy terms and no spin–orbit coupling. They hold for this slab and coverage, and the slab's size wasn't varied for this case.", "The layer is one small, perfect patch, and its neighbours' rearranging adds noise to every energy. A molecule beside a gap, a step or an earlier loss may go much sooner. One that has made further bonds to the face or to its neighbours, which this layer leaves out, may go much later.", "These are calculated steps on ideal slabs, and no forecast of whether or where a film grows, even where the methods agree. A rule that we built on such steps called 22 of 50 published cases of selective deposition rightly (44%), where always saying “no selectivity” gets 25."], "doubts": ["Only the scission of one of each molecule's Si–C bonds was searched. Its other bonds may part far sooner.", "Some of these results are doubtful; see the notes after them."], "reactions": [{"sort": "Si–C scission", "equation": "C₁₂H₂₈NSi* → CH₂* + C₁₁H₂₆NSi*", "reacting_bonds": {"where_the_path's_search_began": "with the Si brought to a Mo atom bonded to one C and ten Mo, for the first molecule that was tried", "bonds_to_break": ["Si89–C94"], "pairs_that_the_search_drew_together": ["Si89–Mo73"]}, "outcome": "One saddle was found on the path.", "doubts": ["Some of these results are doubtful; see the notes after them."], "values": [{"quantity": "energy of the highest saddle, from the surface before it", "eV": {"r²SCAN+rVV10": 0.89, "optB88-vdW": 0.87, "rev-vdW-DF2": 0.82, "RPBE": 1.01}, "agreement": "The slab's 3 methods with dispersion agree on the sign, and span 0.07 eV, or 8% of r²SCAN+rVV10's value. RPBE, without dispersion, has the same sign as r²SCAN+rVV10."}, {"quantity": "reaction energy with all the products on the surface, from the surface before it", "eV": {"r²SCAN+rVV10": 0.23, "optB88-vdW": 0.38, "rev-vdW-DF2": 0.27, "RPBE": 0.52}, "agreement": "The slab's 3 methods with dispersion agree on the sign, and span 0.15 eV, or 65% of r²SCAN+rVV10's value. RPBE, without dispersion, has the same sign as r²SCAN+rVV10."}], "states": [{"state": "the path's start", "is": "a minimum", "energy_eV": 0.37, "lengths_Å": {"Si89–C94": 1.85, "Si89–Mo73": 3.62}, "other_bonds_since_the_reactants": "Mo70–C94 and Mo73–H95 parted"}, {"state": "the saddle", "is": "a saddle", "energy_eV": 0.89, "lengths_Å": {"Si89–C94": 2.02, "Si89–Mo73": 2.97}, "imaginary_wavenumber_per_cm": 130, "bonded_neighbours_Å": {"Mo73": "C94 2.17, 10 Mo at 2.60 to 3.26, Si89 2.97", "Si89": "N123 1.88, C90 1.91, C104 1.93, C94 2.02, Mo73 2.97", "C94": "H95 1.10, H96 1.13, Si89 2.02, Mo73 2.17, Mo69 2.35"}, "bader_charges_e": {"Mo73": 0.22, "Si89": 2.54, "C94": -1.08}, "work_function_eV": 2.74, "dipole_e_Å": 1.8, "other_bonds_since_the_reactants": "Mo70–C94 and Mo73–H95 parted"}, {"state": "the path's end", "is": "a minimum", "energy_eV": 0.23, "lengths_Å": {"Si89–C94": 3.11, "Si89–Mo73": 2.72}, "bonded_neighbours_Å": {"Mo73": "C94 2.33, 10 Mo at 2.68 to 3.28, Si89 2.72", "Si89": "N123 1.85, C90 1.92, C104 1.94, Mo73 2.72, Mo74 2.77, Mo70 3.04", "C94": "H95 1.09, H96 1.19, Mo72 2.16, Mo69 2.21, Mo73 2.33"}, "bader_charges_e": {"Mo73": 0.29, "Si89": 1.79, "C94": -0.84}, "work_function_eV": 2.73, "dipole_e_Å": 1.8, "other_bonds_since_the_reactants": "Mo72–C94 and Mo74–Si89 formed, and Mo70–C94 and Mo73–H95 parted"}], "positions_Å": {"the saddle": "Mo69 3.81 8.66 12.57; Mo73 1.16 7.99 12.67; Si89 1.96 6.84 15.29; C90 1.22 7.40 16.96; C94 2.33 8.61 14.38; H95 2.02 9.46 15.01; H96 3.45 8.59 14.55; C104 3.74 6.42 15.92; N123 1.12 5.16 15.12", "the path's end": "Mo69 3.83 8.60 12.55; Mo70 3.48 5.93 12.59; Mo72 1.47 10.77 12.64; Mo73 1.23 8.02 12.79; Mo74 0.82 5.36 12.81; Si89 1.84 6.63 15.05; C90 1.23 7.37 16.72; C94 2.50 9.51 14.06; H95 2.24 9.58 15.12; H96 3.67 9.54 14.22; C104 3.67 6.42 15.67; N123 1.07 4.95 15.10"}, "notes_on_the_results": {"doubts": ["Its top has no imaginary vibration among the atoms that were moved, so it's very flat, or needs more of the face to move."]}}], "rates": {"about": "Rates are by transition-state theory, from each named method's energies on r²SCAN+rVV10's structures, with a value for each temperature. The spread is the range of the methods' logarithms. rev-vdW-DF2 and optB88-vdW are close kin, so their agreement shows little. Gases are ideal, with their translation, rigid rotation, symmetry number and spin. Estimated vibrations come from a rule of ours, which turns a gas's rigid motions into soft vibrations and is fitted to calculated ones, so their prefactors are only typical ones. On 919 calculated states, most of them outside that fit, it misses the free energy's thermal part by 12% on average (about 13-fold in a rate at 280 °C), and by far more with bulky ligands, so it's shifted to match a like calculated state where there is one. “At once” marks a constant over kT/h, about 10¹³ s⁻¹, where this theory fails and no spread is given. A reaction's rate is how fast an unreacted site is converted for good, if that were its only reaction. A product can fall back until its by-product leaves, or until a further step uses it up, which is assumed to take a second. Only the time that a site spends unreacted is counted, so a rate can exceed that step's. Tunnelling, other conformers and a weakly bound molecule's free gliding are left out, so the spread isn't the whole error. These are single steps on an ideal face, and not rates of growth.", "celsius": [150, 250, 350, 450], "reactions": [{"equation": "C₁₂H₂₈NSi* → CH₂* + C₁₁H₂₆NSi*", "note": "By r²SCAN+rVV10 at 150 °C its product mostly falls back, so its rate rests on the assumed further step, and would be higher if that is quicker, as when its parts move apart on the metal or one of them desorbs.", "vibrations": "estimated", "over_its_transition_state": {"log10_prefactor_per_second_at_250_C": 13.5, "arrhenius_activation_energy_eV_at_250_C": {"r²SCAN+rVV10": 0.93, "rev-vdW-DF2": 0.86, "optB88-vdW": 0.92}, "log10_rate_constant_per_second": {"r²SCAN+rVV10": [2.4, 4.5, 6.0, 7.0], "rev-vdW-DF2": [3.2, 5.2, 6.5, 7.5], "optB88-vdW": [2.6, 4.6, 6.1, 7.1], "spread": [0.8, 0.7, 0.5, 0.5]}}, "log10_reverse_rate_constant_per_second": {"r²SCAN+rVV10": [5.2, 6.7, 7.8, 8.6], "rev-vdW-DF2": [6.4, 7.7, 8.7, 9.3], "optB88-vdW": [7.1, 8.3, 9.2, 9.8], "spread": [1.9, 1.6, 1.4, 1.2]}, "log10_rate_of_first_reaching_its_product_per_site_per_second": {"r²SCAN+rVV10": [2.4, 4.5, 6.0, 7.0], "rev-vdW-DF2": [3.2, 5.2, 6.5, 7.5], "optB88-vdW": [2.6, 4.6, 6.1, 7.1], "spread": [0.8, 0.7, 0.5, 0.5]}, "log10_rate_per_site_per_second": {"r²SCAN+rVV10": [-2.8, -2.2, -1.9, -1.6], "rev-vdW-DF2": [-3.2, -2.6, -2.2, -1.9], "optB88-vdW": [-4.6, -3.7, -3.1, -2.7], "spread": [1.8, 1.5, 1.2, 1.1]}}]}, "notes_on_the_results": {"doubts": ["In C₁₂H₂₈NSi* → CH₂* + C₁₁H₂₆NSi* nothing was followed to the gas. Its products lie where the path ended, which may be far above their lowest places. So the molecule may decompose nearly as fast as it crosses that top."]}, "run_times": ["r²SCAN+rVV10 relaxation, with the learned potential PET-MAD choosing the steps (256 atoms): 340 s on 16 vCPUs (AMD EPYC).", "r²SCAN+rVV10 single point, with a search for lower electronic states, 4 runs (256 atoms): 1,829 to 3,081 s each on 16 vCPUs (AMD EPYC, Intel Xeon).", "search for the step's paths with the learned potential PET-MAD and D3(BJ) (256 atoms): 8,869 s on 32 vCPUs (AMD EPYC).", "r²SCAN+rVV10 search for saddles and their ends in the DFT code, with the learned potential PET-MAD choosing the steps (256 atoms): 4,158 s on 16 vCPUs (Intel Xeon).", "rev-vdW-DF2 single point, with a search for lower electronic states (256 atoms): 2,536 s on 16 vCPUs (Intel Xeon).", "optB88-vdW single point, with a search for lower electronic states (256 atoms): 2,373 s on 16 vCPUs (Intel Xeon).", "RPBE single point, with a search for lower electronic states (256 atoms): 2,661 s on 16 vCPUs (Intel Xeon).", "rev-vdW-DF2 single points on 2 structures in the DFT code, with a search for lower electronic states (256 atoms): 2,820 s on 16 vCPUs (Intel Xeon).", "optB88-vdW single points on 2 structures in the DFT code, with a search for lower electronic states (256 atoms): 1,496 s on 16 vCPUs (AMD EPYC).", "RPBE single points on 2 structures in the DFT code, with a search for lower electronic states (256 atoms): 4,589 s on 16 vCPUs (Intel Xeon).", "r²SCAN+rVV10 force constants by finite differences in the DFT code, 4 runs (256 atoms): 411 to 10,410 s each on 16 vCPUs (AMD EPYC, Intel Xeon)."]}